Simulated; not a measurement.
{"formula": "CsCoCl3·2H2O", "space_group": "Pcca", "property": "electronic permittivity and Born charges", "method": {"name": "HSE06 perturbation theory, with the ions held, on the structure from r²SCAN+U (U = 2.3 eV on Co), in its magnetic order", "program": "dft", "known_error": "In our tests of HSE06 on 15 magnetic insulators, beside four in which it gave no value or didn't finish, the electronic permittivity was typically 6% from the measured one, and no crystal's mean error was much over 10%, except in two compounds of Eu, whose values were 20 and 51% too high, but no tested crystal was molecular or hydrogen-bonded."}, "notes": ["The indices and the reflectance, at normal incidence, hold well below the gap and above the vibrations, and the polarisability is by Clausius and Mossotti's relation. A single permittivity is a mean over directions, and the single index and the reflectance follow from the mean electronic permittivity. The principal indices are listed lowest first, and the birefringence is their spread.", "Tensors have x along a and y in the plane of a and b, and a Born tensor is that of the atom at its site's listed position, with a row for each direction of the field. An element's sites are numbered in the structure's order.", "The structure's stability wasn't tested in HSE06.", "The remaining notes are on the crystal's structure and ground state.", "In our tests on five chlorides and bromides, the gap in r²SCAN with a U was up to 1.5 eV too narrow.", "r²SCAN+U can choose the wrong magnetic order, or give one to a crystal that really has none."], "values": {"electronic_permittivity": 2.69, "refractive_index": 1.64, "principal_refractive_indices": [1.596, 1.638, 1.686], "birefringence": 0.09, "reflectance_below_the_gap": 0.059, "electronic_polarisability_Å3_per_formula_unit": 15.7, "electronic_permittivity_tensor": [[2.84, 0, 0], [0, 2.55, 0], [0, 0, 2.68]], "born_charges_e": [{"site": "Cs", "mean": 1.34, "tensor": [[1.29, -0.1, 0], [-0.14, 1.54, 0], [0, 0, 1.2]]}, {"site": "Co", "mean": 2.1, "tensor": [[2.35, 0, -0.02], [0, 1.88, 0], [0.17, 0, 2.07]]}, {"site": "O", "mean": -1.16, "tensor": [[-1.38, 0.13, 0.12], [0.1, -0.98, 0.25], [0.16, 0.25, -1.13]]}, {"site": "H1", "mean": 0.59, "tensor": [[0.49, 0.05, -0.28], [0.09, 0.34, -0.13], [-0.33, -0.14, 0.94]]}, {"site": "H2", "mean": 0.6, "tensor": [[1.17, -0.15, 0], [-0.17, 0.35, 0.01], [-0.03, 0.03, 0.29]]}, {"site": "Cl1", "mean": -1.11, "tensor": [[-1.63, -0.14, 0], [-0.2, -0.84, 0], [0, 0, -0.86]]}, {"site": "Cl2", "mean": -1.2, "tensor": [[-1.27, 0.08, -0.02], [0.06, -1.0, 0.19], [-0.03, 0.19, -1.31]]}]}, "structure": {"cell": {"a": 8.841, "b": 7.208, "c": 11.461}, "sites": [["Cs", "4d", 0.25, 0, 0.1476], ["Co", "4c", 0, 0.4779, 0.25], ["O", "8f", 0.0653, 0.3097, 0.8652], ["H", "8f", 0.0201, 0.3162, 0.9429], ["H", "8f", 0.1748, 0.3025, 0.8777], ["Cl", "4e", 0.25, 0.5, 0.1521], ["Cl", "8f", 0.0868, 0.241, 0.389]], "relaxed_in": "r²SCAN+U (U = 2.3 eV on Co)", "starting_structure": "a calculated one from the Materials Cloud three-dimensional crystals database, as copied in the data set Massive Atomic Diversity"}, "ground_state": {"method": "r²SCAN+U", "program": "dft", "energy_above_hull_meV_per_atom": 0, "magnetic_order": "antiferromagnetic"}, "run_times": {"this_property": ["HSE06 single point (44 atoms, 4 k-points, spin-polarised): 41 s on 16 vCPUs (AMD EPYC).", "HSE06 DFPT permittivity and Born charges with their ground state (44 atoms, 4 k-points, further k-points of its own for the field's response, spin-polarised): 11 min on 32 vCPUs (Intel Xeon).", "Together these used 6.2 vCPU-hours."]}}